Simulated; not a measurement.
{"formula": "C11H10Br2O2", "space_group": "P-1", "property": "band gap", "method": {"name": "HSE06, without phonons or spin–orbit coupling, but for the values that name the coupling", "program": "dft", "known_error": "In our tests on crystals of molecules or rare-gas atoms, HSE06's gap was 2 to 4.6 eV narrower than our G₀W₀'s and 3.8 narrower than one measured band gap, though 0.3 above one edge of absorption."}, "notes": ["Coordinates of k are in the reciprocal axes of the conventional cell."], "structure": {"cell": {"a": 7.979, "b": 8.354, "c": 8.842, "alpha": 75.57, "beta": 68.46, "gamma": 86.55}, "sites": [["C", "2i", 0.0709, 0.2142, 0.245], ["C", "2i", 0.0754, 0.2446, 0.3909], ["C", "2i", 0.0771, 0.7807, 0.4643], ["C", "2i", 0.0884, 0.8461, 0.7547], ["C", "2i", 0.1018, 0.7541, 0.2962], ["C", "2i", 0.2366, 0.8375, 0.4677], ["C", "2i", 0.2436, 0.8722, 0.6109], ["C", "2i", 0.2462, 0.4462, 0.7786], ["C", "2i", 0.284, 0.8428, 0.186], ["C", "2i", 0.3297, 0.2813, 0.7812], ["C", "2i", 0.3875, 0.8475, 0.3021], ["H", "2i", -0.005, 0.8061, 0.2512], ["H", "2i", 0.09, 0.8727, 0.8681], ["H", "2i", 0.106, 0.6219, 0.3005], ["H", "2i", 0.1003, 0.4312, 0.8383], ["H", "2i", 0.1907, 0.2356, 0.1323], ["H", "2i", 0.266, 0.969, 0.1238], ["H", "2i", 0.2846, 0.5228, 0.6509], ["H", "2i", 0.2972, 0.5094, 0.8483], ["H", "2i", 0.3676, 0.917, 0.6122], ["H", "2i", 0.4766, 0.9568, 0.2561], ["O", "2i", 0.2537, 0.1495, 0.864], ["O", "2i", 0.4941, 0.7023, 0.3194], ["Br", "2i", 0.293, 0.3237, 0.393], ["Br", "2i", 0.416, 0.743, 0.9994]], "relaxed_in": "r²SCAN+rVV10", "starting_structure": "a measured one from the Crystallography Open Database"}, "values": {"band_gap_eV": 4.93, "gap_type": "direct", "valence_top_at": "zone-boundary point k = (0, 0, 0.5)", "conduction_bottom_at": "zone-boundary point k = (0, 0, 0.5)", "least_direct_gap_eV": 4.93, "band_gap_with_spin_orbit_eV": 4.93}, "ground_state": {"method": "r²SCAN+rVV10", "program": "dft", "energy_above_hull_meV_per_atom": 194, "band_gap_eV": 4.13, "magnetic_order": "none"}, "notes_on_the_results": {"notes": ["Spin–orbit coupling doesn't change the gap in r²SCAN on this structure, and so is taken not to change HSE06's.", "The remaining notes are on the crystal's structure and ground state.", "Its volume ends 7% smaller than in the measured structure from which it began. The calculation leaves out thermal and zero-point expansion."]}, "run_times": {"this_property": ["HSE06 single point with band energies (50 atoms, 12 k-points, bands at 7 k-points): 30 s on 16 vCPUs (AMD EPYC).", "r²SCAN single point, 2 runs (50 atoms): 6 s (18 k-points) and 16 s (80 k-points) on 16 vCPUs (AMD EPYC).", "r²SCAN single point with band energies, 2 runs (50 atoms, 18 k-points): 9 s (bands at 8 k-points) and 18 s (bands at 88 k-points) on 16 vCPUs (Intel Xeon).", "r²SCAN+SOC single point with band energies (50 atoms, 18 k-points, with a search for the band edges over many further k-points): 26 s on 16 vCPUs (AMD EPYC).", "Together these used 28 vCPU-minutes.", "Of these, the runs added for a study of the band edges with spin–orbit coupling (methods run: r²SCAN, r²SCAN+SOC) used 20 vCPU-minutes.", "A calculation may also rest on runs that weren't added for it."]}}